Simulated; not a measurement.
{"formula": "SrCu2O2", "space_group": "I4_1/amd", "property": "relaxed structure and ground state", "method": {"name": "r²SCAN+D4", "program": "dft", "in_general": "The crystal is relaxed with density functional theory in a plane-wave PAW code, using r²SCAN+D4, with spin. That is r²SCAN, a meta-GGA functional, with the D4 correction for dispersion forces. DFT starts from a learned potential's guess (PET-MAD or PET-OMat) where that lies near the starting structure, and from the starting structure too where the guess goes far. A few collinear magnetic orders are tried wherever a moment survives, and the relaxation keeps the starting symmetry unless such an order lowers it. All this is at 0 K, for perfectly ordered crystals, without zero-point energy, spin–orbit coupling or a Hubbard U. D4 adds an attraction between pairs of atoms, whose strength goes by their elements, their numbers of neighbours and their estimated charges, and a term for triples. For many elements the pairs' strength can change abruptly with the number of neighbours, which put steps of up to 40 meV per atom in the energies of their measured crystals as we scaled the cells. Such steps turned up with Be, Na, Mg, K, Ca, Cr, Mn, Fe, Co, Ni, Rb, Sr, Tc, Ru, Pd, In, Sn, Cs, Ba, Eu, Re, Os, Tl and Pb, though seldom with some of them. Smaller ones, of up to about 7 meV per atom, also turned up with some of the other elements, most often Mo and W.", "caveats": ["r²SCAN binds monovalent Cu in oxides too weakly against divalent Cu and the metal, by about 0.1 eV for each Cu atom in our test against measurement. So it makes Cu₂O unstable against CuO and Cu, though the real one is stable."]}, "notes": ["r²SCAN binds monovalent Cu in oxides too weakly against divalent Cu and the metal, by about 0.1 eV for each Cu atom in our test against measurement. So it makes Cu₂O unstable against CuO and Cu, though the real one is stable.", "The dispersion term of r²SCAN+D4 can change abruptly with an atom's number of neighbours. As we scaled measured crystals' cells, this put steps of up to 14 meV per atom in the energies of some with Sr. We didn't check this crystal or its elements' references for such a step. One could make its cell and energy wrong."], "values": {"volume_Å3_per_atom": 14.42, "density_g_per_cm3": 5.68, "formation_energy_eV_per_atom": -1.525, "band_gap_eV": 2.07, "least_direct_gap_eV": 2.07, "magnetic_order": "none"}, "structure": {"origin_choice": 2, "cell": {"a": 5.427, "c": 9.791}, "sites": [["Sr", "4a", 0, 0.75, 0.125], ["Cu", "8d", 0, 0, 0.5], ["O", "8e", 0, 0.25, 0.1244]], "relaxed_in": "r²SCAN+D4", "starting_structure": "a calculated one from the Materials Project", "before_relaxation": {"space_group": "I4_1/amd", "origin_choice": 2, "cell": {"a": 5.451, "c": 9.829}, "sites": [["Sr", "4a", 0, 0.75, 0.125], ["Cu", "8d", 0, 0, 0.5], ["O", "8e", 0, 0.25, 0.1248]]}}, "notes_on_the_results": {"notes": ["Relaxed SrCu₂O₂: space group I4_1/amd, 10 atoms in the primitive cell, 14.42 Å³ per atom, 5.68 g/cm³", "Neighbours: Sr has 6 O (2 at 2.44 and 4 at 2.71 Å) [SrO₆ octahedron, uneven bonds]. Cu has 2 O at 1.83 Å (180° apart) and 2 Cu at 2.71 Å. O has 2 Cu at 1.83 Å (96° apart) and 3 Sr (1 at 2.44 and 2 at 2.71 Å). The shortest Sr–Cu distance is 3.27 Å and Sr–Sr 3.65 Å.", "Formation energy: −1.525 eV per atom, from fcc Sr (space group Fm-3m, ferromagnetic in r²SCAN+D4, unlike the real metal; the moments lower it by about 8 meV per atom), fcc Cu (space group Fm-3m) and O₂ molecules.", "Magnetism: no moments survive from a start with parallel spins.", "Band gap (r²SCAN+D4): 2.07 eV, direct, at Γ."]}, "run_times": {"this_calculation": ["r²SCAN+D4 single point, 2 runs (10 atoms): 7 s (75 k-points, spin-polarised) and 10 s (245 k-points) on 4 vCPUs.", "r²SCAN+D4 relaxation (10 atoms, 75 k-points, 6 steps): 7 s on 4 vCPUs (AMD EPYC).", "r²SCAN+D4 single point with band energies, 2 runs (10 atoms, 75 k-points): 4 s (bands at 3 k-points) and 14 s (bands at 61 k-points) on 4 vCPUs.", "Together these used 2.8 vCPU-minutes."]}}